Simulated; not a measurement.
{"formula": "AlTa3N4", "space_group": "Pm-3m", "property": "core-level shift in X-ray photoemission", "of": {"line": "Al 2p", "reference": "aluminium, in space group 225"}, "method": {"name": "r²SCAN without spin–orbit coupling, with a core electron lifted to the Fermi level on one atom in a supercell of 64 atoms, and the valence electrons relaxed (ΔSCF). Our own script subtracts the reference crystal's result", "program": "VASP 6.6.1", "known_error": "In our tests on 43 lines of metals it missed the measured shifts by 0.3 eV on average, and Pd's and Pt's in intermetallics were about 0.6 too high."}, "notes": ["A positive shift is a higher binding energy than the reference's. The initial-state part is from the level's depth in the ground state, and the screening part is positive where the hole is screened less well than in the reference. Satellites, vibrations and surfaces are left out.", "The level's depth is from the crystal's own cell, and the screening part from two runs of the supercell with the same settings, with the hole and without. There the hole's atom is a species of its own, and the others may have softer PAW files.", "The reference was calculated at its measured structure."], "values": {"binding_energy_from_the_fermi_level_eV": 74.93, "binding_energy_shift_eV": 2.23, "initial_state_part_eV": 2.82, "screening_part_eV": -0.58, "counted_from": "the Fermi level", "reference_counted_from": "the Fermi level"}, "structure": {"cell": {"a": 4.356}, "sites": [["Al", "1a", 0, 0, 0], ["Ta", "3c", 0, 0.5, 0.5], ["N", "1b", 0.5, 0.5, 0.5], ["N", "3d", 0.5, 0, 0]], "relaxed_in": "r²SCAN", "starting_structure": "an ordered model of a disordered alloy, made by putting other elements into a structure from the Materials Project or the Crystallography Open Database and relaxing it with the learned potential PET-OMat"}, "ground_state": {"method": "r²SCAN", "program": "our DFT code", "energy_above_hull_meV_per_atom": 570, "magnetic_order": "none"}, "run_times": {"this_property": ["VASP, r²SCAN ground state with its core levels, 2 runs: 12 s (1 atom, 23×23×23 k-mesh) and 31 s (8 atoms, 1,024 k-points) on 16 vCPUs (AMD EPYC).", "VASP, r²SCAN ΔSCF core-level binding energy from a ground state and a core-hole run, 2 runs: 77 s (27 atoms, 4×4×4 k-mesh) and 4.5 min (64 atoms, 32 k-points) on 16 vCPUs (AMD EPYC).", "Together these used 1.7 vCPU-hours.", "Its runs, timed or not, include those on its reference."]}}